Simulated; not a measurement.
{"formula": "C4H3FN2O2", "space_group": "P2_1/c", "property": "orbital make-up of the electronic states", "method": {"name": "r²SCAN+rVV10, with Löwdin's projections of the states", "program": "our DFT code", "known_error": "In our tests on 61 crystals, our DFT code and VASP agreed within 0.05 eV on a centre and 1 point on a share nine times in ten, but another choice of orbitals often changes a share by 10 to 60% of itself, and typically moves a centre by 0.1 eV, or by 0.3 for an early metal's d and 0.7 for a metal's p."}, "notes": ["Our DFT code projects the states on free atoms' orbitals, made orthogonal by Löwdin's method, and our own script averages over energy, so counts and shares are approximate.", "A shell's centre is the mean energy of the middle 80% of its filled states, over all its element's atoms, and its marks are the means around their 10% and 90% points. Its count includes its share of the bonds, so a formally empty shell has one too.", "Energies are from the valence-band top, and states are counted down to −12 eV. A shell may have gaps between its marks, so its centre is a mean and needn't be a level. Weight in a distant band can pull a mark far out, and the centre too.", "The shares of the highest filled and the lowest empty state are means over any states that are degenerate with them. Those within 0.3 eV can differ, since a flatter band nearby can outweigh that state.", "The rest of the states lies in shells that aren't named, such as most elements' outer s, or in no orbital, as between the atoms.", "The remaining notes are on the crystal's structure and ground state.", "In a crystal of molecules, the gap in r²SCAN+rVV10 was typically 35 to 45% narrower than by G₀W₀ in our tests."], "caution": "Some of these results are doubtful; see the notes after them.", "structure": {"cell": {"a": 4.853, "b": 14.868, "c": 6.427, "beta": 106.58}, "sites": [["C", "4e", 0.0944, 0.1823, 0.4029], ["C", "4e", 0.1088, 0.0266, 0.3113], ["C", "4e", 0.1739, 0.6904, 0.233], ["C", "4e", 0.3244, 0.6155, 0.3543], ["H", "4e", 0.2107, 0.2387, 0.4937], ["H", "4e", 0.2619, 0.0204, 0.901], ["H", "4e", 0.4335, 0.0918, 0.5286], ["O", "4e", 0.2328, 0.5463, 0.8252], ["O", "4e", 0.4265, 0.1183, 0.0249], ["N", "4e", 0.1656, 0.5373, 0.3216], ["N", "4e", 0.2294, 0.1012, 0.4264], ["F", "4e", 0.3143, 0.731, 0.7562]], "relaxed_in": "r²SCAN+rVV10", "starting_structure": "a measured one from the Crystallography Open Database"}, "values": {"filled_shells": {"C 2p": {"electrons_per_atom": 2.1, "centre_eV": -5.99, "lower_mark_eV": -9.8, "upper_mark_eV": -1.2}, "H 1s": {"electrons_per_atom": 0.5, "centre_eV": -7.24, "lower_mark_eV": -10.2, "upper_mark_eV": -4.6}, "O 2p": {"electrons_per_atom": 4.7, "centre_eV": -3.17, "lower_mark_eV": -6.7, "upper_mark_eV": -0.9}, "N 2p": {"electrons_per_atom": 3.6, "centre_eV": -5.99, "lower_mark_eV": -10.9, "upper_mark_eV": -1.1}, "F 2p": {"electrons_per_atom": 5.2, "centre_eV": -5.91, "lower_mark_eV": -9.3, "upper_mark_eV": -3.3}}, "shares_within_0.3_eV_of_the_valence_band_top_percent": {"C 2p": 43, "O 2p": 24, "N 2p": 21, "F 2p": 10, "the rest": 1}, "shares_within_0.3_eV_of_the_conduction_band_bottom_percent": {"C 2p": 64, "N 2p": 16, "O 2p": 13, "F 2p": 1, "the rest": 6}, "shares_of_the_highest_filled_state_percent": {"C 2p": 45, "O 2p": 24, "N 2p": 21, "F 2p": 9, "the rest": 1}, "shares_of_the_lowest_empty_state_percent": {"C 2p": 62, "N 2p": 17, "O 2p": 13, "F 2p": 1, "the rest": 7}}, "ground_state": {"method": "r²SCAN+rVV10", "program": "our DFT code", "energy_above_hull_meV_per_atom": 178, "magnetic_order": "none"}, "notes_on_the_results": {"notes": ["What a shell has below the lowest energy that is counted, as in the 2s bands of N, O and F, is left out, so its count can be short. That limit may run through a band here, so the marks and centres of H 1s and N 2p may depend on it.", "The remaining notes are on the crystal's structure and ground state.", "Its volume ends 8% smaller than in the measured structure from which it began. The calculation leaves out thermal and zero-point expansion."]}, "run_times": {"this_property": ["Our DFT code, r²SCAN+rVV10 single point with density of states (48 atoms, 72 k-points, 432-point k-mesh for the density of states): 83 s on 16 vCPUs (AMD EPYC)."]}}